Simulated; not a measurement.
{"material": "amorphous SiO₂/largely crystalline HfO₂ with an oxide layer of 75% Al and 25% Zr", "family": "dipole layers between amorphous silica and largely crystalline hafnia", "design": {"dopant": "Al", "codopant": "Zr", "share": 25}, "added_cations_1e14_per_cm2": {"Al": 5.44, "Zr": 1.81}, "method": "Learned potentials made this structure. NEP89 quenched the two films, and PET-MAD relaxed them, and then, with every mass set to 25 u, melted the middle of the stack at 5000 K, held it at 3200 K for 4.5 ps, cooled it to 1400 K in 9 ps and then to 100 K, and relaxed it. r²SCAN at 500 eV (PAW, Γ point, dipole correction) then relaxed it for up to 12 steps, towards 0.12 eV/Å. Atoms tagged 0 stayed where the potentials put them, and those tagged 2 moved as one body. The undoped stacks' and crystalline oxides' values were calculated beforehand in the DFT code, with the same PAW files. A threshold shift is the vacuum step of a blank, which is the same stack with a layer of HfO₂, less this stack's.", "check_against_measurements": "This method missed its check: for six elements, differences between mean shifts were 0.32 V off, where 0.25 was allowed and predicting no change gives 0.44. That supports a large change's direction, and not its size. The other quantities are unchecked. Measured with Al alone, in other stacks: +40 mV for each 10¹⁴/cm² (Suarez-Segovia et al., IEEE Electron Device Letters), and +0.12 V for 0.56 nm of its oxide (Zheng et al., IEEE Transactions on Electron Devices, 2022). No measured shift was compared for Zr.", "limits": "There is no silicon channel, gate metal or fixed charge, and the layer was put at the interface by hand. The potentials have no explicit long-range electrostatics. PET-MAD's energies favour large dipoles more than r²SCAN's do, so it probably exaggerates differences between layers. The slab's free faces can set its gap. The melt's height is fixed by an assumed volume for each oxide, which the added thickness mostly repeats.", "note": "This is one small glass. Its step scatters from glass to glass by 0.6 to 1.2 V, depending on the layer, so only the mean of many is a prediction. A state's shares are as the DFT code divides it among the atoms, and another division would give other shares.", "zero_of_the_shifts": "The blank only adds HfO₂ to HfO₂, which should shift nothing, yet its vacuum step lies 0.26 ± 0.05 V from that of the stack with no layer, for an unknown cause. So the zero of these shifts is unsure by about that much, and those from the blank were mostly more negative than the measured ones.", "threshold_shift_of_all_cells_V": {"mean": 0.137, "standard_error": 0.077, "cells": 126, "mean_from_the_stack_with_no_layer": 0.397}, "r2SCAN": {"vacuum_step_hafnia_less_silica_eV": -1.149, "slab_gap_eV": 4.523, "highest_filled_state_shares": {"O": 0.95, "Si": 0.0, "Hf": 0.05, "Al": 0.0, "Zr": 0.0}, "lowest_empty_state_shares": {"O": 0.39, "Si": 0.0, "Hf": 0.59, "Al": 0.0, "Zr": 0.02}, "threshold_shift_V": 0.415, "largest_force_left_eV_per_angstrom": 0.082, "dopants": {"Al": {"effective_coordination_number": 4.11, "oxygen_bond_angstrom": 1.784, "share_of_its_oxygens_on_Si": 0.38, "share_of_its_oxygens_on_Hf": 0.43}, "Zr": {"effective_coordination_number": 5.22, "oxygen_bond_angstrom": 2.084, "share_of_its_oxygens_on_Si": 0.17, "share_of_its_oxygens_on_Hf": 0.58}}, "Si_O_Si_bridges": 43, "oxygens_on_one_Si": 10, "O_O_bonds": 0}, "structure_from_the_learned_potentials": {"cell_angstrom": [10.5, 10.5, 29.0], "elements": "O O Si O O O O O O O Si O O O Si Si O O Si Si O O Si Si O O Si O Si Si O Si Si Si Si Si O Si Si O Si O Si O O O O O Si O O O O O O Si O O O O O O O Si O O Si O O O O O O Hf Hf Hf O O O Hf O O O O O Hf O O O Hf Hf Hf O O O Hf O O O O O Hf O O O O O O O Hf O O O O Hf O Hf O O Hf Hf O O O Hf O O O O O Hf O Hf Hf Hf Hf O Hf O O O Hf O Hf Al Al O Al O O Al O O O Zr O O Zr O Al O O O O Al", "tags": "101000101101001011110110100000111000111111111010111100001000001000010111221122212111221111121222212112122121221211111212211122222221111211122221111111111111111111111", "positions_angstrom": [[8.523, 8.987, 10.184], [10.096, 2.97, 6.266], [1.253, 9.76, 11.441], [10.276, 7.886, 8.39], [8.275, 9.634, 7.746], [0.673, 5.413, 7.508], [8.436, 4.892, 10.561], [6.567, 9.819, 5.601], [1.062, 6.317, 9.96], [1.616, 0.617, 12.202], [7.968, 6.648, 6.615], [0.0, 7.36, 14.026], [10.433, 0.871, 7.811], [6.603, 4.826, 8.607], [6.545, 7.144, 12.161], [10.237, 1.318, 6.256], [2.171, 2.86, 13.422], [9.949, 2.539, 13.199], [8.701, 1.997, 12.35], [1.891, 5.336, 10.974], [8.426, 7.992, 5.76], [3.59, 2.046, 11.292], [6.312, 4.103, 12.794], [3.906, 7.888, 8.165], [0.69, 4.253, 15.02], [9.047, 0.356, 5.632], [1.273, 0.52, 8.642], [5.052, 3.951, 6.786], [8.095, 9.594, 6.133], [8.754, 8.41, 8.698], [5.96, 4.179, 11.179], [3.803, 7.834, 11.172], [3.129, 2.678, 9.884], [2.573, 0.771, 6.102], [4.541, 2.48, 7.237], [5.128, 10.182, 6.266], [3.947, 0.842, 13.562], [1.261, 10.206, 15.745], [8.726, 9.338, 11.764], [7.746, 8.229, 12.508], [6.87, 5.112, 10.18], [5.085, 7.944, 12.179], [2.865, 1.573, 12.648], [2.741, 4.216, 10.13], [3.259, 6.342, 11.28], [2.347, 10.496, 7.538], [7.464, 2.935, 12.876], [4.578, 6.407, 8.017], [9.542, 3.738, 10.275], [0.396, 4.066, 11.145], [6.6, 6.661, 10.604], [8.969, 2.31, 10.768], [7.896, 7.128, 8.184], [5.435, 1.147, 6.948], [3.135, 2.264, 6.44], [9.962, 4.317, 7.229], [8.395, 0.353, 12.308], [4.354, 2.448, 8.843], [2.32, 7.533, 7.927], [6.473, 6.124, 6.258], [8.878, 5.3, 6.505], [1.109, 0.936, 5.421], [4.085, 8.422, 9.696], [0.96, 6.769, 8.402], [9.624, 3.639, 8.675], [4.681, 8.892, 7.152], [5.628, 5.337, 7.409], [1.821, 1.894, 9.31], [3.78, 10.468, 5.342], [10.355, 9.147, 11.983], [9.627, 9.162, 18.174], [1.141, 9.942, 9.839], [5.744, 5.642, 21.647], [6.999, 2.14, 23.228], [8.161, 3.566, 17.702], [5.899, 2.154, 19.531], [8.467, 5.644, 21.834], [5.744, 2.14, 21.646], [5.707, 0.391, 23.603], [6.129, 8.199, 16.447], [5.705, 7.396, 23.603], [9.648, 2.088, 17.988], [4.599, 2.423, 17.976], [1.492, 1.275, 15.514], [0.452, 3.892, 23.595], [9.583, 7.392, 22.121], [10.263, 9.732, 15.489], [7.162, 7.431, 19.744], [9.837, 3.785, 20.021], [5.098, 2.729, 15.723], [8.5, 0.362, 18.498], [7.001, 9.138, 23.228], [1.877, 0.286, 19.646], [3.219, 2.143, 21.842], [5.747, 9.137, 21.645], [9.581, 3.892, 22.12], [0.453, 0.391, 23.596], [9.153, 5.332, 18.146], [8.469, 9.141, 21.834], [6.578, 6.517, 17.55], [9.921, 7.274, 19.883], [4.331, 7.395, 22.133], [4.132, 5.795, 18.21], [8.148, 7.39, 23.651], [2.893, 3.892, 23.655], [4.595, 7.449, 20.062], [5.705, 3.894, 23.603], [5.066, 8.776, 14.945], [8.146, 3.892, 23.647], [1.744, 9.141, 23.228], [1.841, 3.923, 19.87], [0.451, 7.392, 23.596], [4.584, 0.403, 19.746], [1.825, 9.853, 17.267], [5.865, 5.753, 19.443], [4.587, 3.923, 19.997], [0.649, 2.144, 19.52], [0.495, 5.636, 21.639], [2.332, 6.503, 15.346], [1.745, 5.64, 23.227], [7.0, 5.642, 23.228], [1.904, 7.544, 19.129], [6.988, 4.001, 19.264], [9.863, 0.448, 20.014], [9.582, 0.393, 22.122], [3.216, 9.144, 21.842], [2.892, 0.392, 23.658], [3.217, 5.644, 21.841], [0.492, 2.14, 21.64], [8.148, 0.39, 23.65], [4.333, 0.393, 22.134], [7.13, 0.321, 19.981], [0.717, 9.132, 19.441], [3.294, 0.592, 18.066], [5.954, 9.133, 19.577], [4.333, 3.894, 22.131], [6.783, 3.639, 16.279], [3.158, 3.96, 18.337], [1.501, 5.442, 12.626], [0.494, 9.137, 21.64], [8.465, 2.141, 21.834], [1.746, 2.141, 23.227], [2.891, 7.392, 23.656], [0.391, 5.429, 19.455], [3.538, 7.414, 18.616], [9.704, 8.091, 15.4], [2.491, 8.69, 11.837], [0.965, 5.706, 16.127], [8.028, 7.964, 15.894], [6.636, 5.76, 13.076], [0.627, 3.855, 13.084], [7.057, 9.389, 17.823], [3.326, 3.574, 16.068], [4.526, 8.747, 17.913], [8.593, 7.295, 18.068], [2.302, 9.368, 14.717], [4.353, 0.726, 16.155], [1.849, 7.305, 13.709], [1.435, 5.039, 17.69], [3.967, 10.108, 14.794], [2.062, 2.187, 18.028], [7.138, 1.768, 17.956], [5.248, 3.575, 13.894], [10.313, 6.976, 16.637], [1.876, 2.927, 15.247]]}, "structure_after_r2SCAN": {"cell_angstrom": [10.5, 10.5, 29.0], "elements": "O O Si O O O O O O O Si O O O Si Si O O Si Si O O Si Si O O Si O Si Si O Si Si Si Si Si O Si Si O Si O Si O O O O O Si O O O O O O Si O O O O O O O Si O O Si O O O O O O Hf Hf Hf O O O Hf O O O O O Hf O O O Hf Hf Hf O O O Hf O O O O O Hf O O O O O O O Hf O O O O Hf O Hf O O Hf Hf O O O Hf O O O O O Hf O Hf Hf Hf Hf O Hf O O O Hf O Hf Al Al O Al O O Al O O O Zr O O Zr O Al O O O O Al", "tags": "101000101101001011110110100000111000111111111010111100001000001000010111221122212111221111121222212112122121221211111212211122222221111211122221111111111111111111111", "positions_angstrom": [[8.498, 8.955, 10.186], [10.096, 2.97, 6.266], [1.215, 9.648, 11.39], [10.276, 7.886, 8.39], [8.275, 9.634, 7.746], [0.673, 5.413, 7.508], [8.378, 4.84, 10.586], [6.567, 9.819, 5.601], [1.069, 6.292, 9.954], [1.661, 0.485, 12.129], [7.968, 6.648, 6.615], [-0.273, 7.043, 13.881], [10.433, 0.871, 7.811], [6.603, 4.826, 8.607], [6.482, 7.086, 12.149], [10.237, 1.318, 6.256], [2.029, 2.738, 13.32], [9.829, 2.47, 13.104], [8.562, 1.935, 12.295], [1.968, 5.329, 10.915], [8.426, 7.992, 5.76], [3.625, 1.978, 11.288], [6.152, 4.017, 12.743], [3.906, 7.888, 8.165], [0.494, 4.103, 14.834], [9.047, 0.356, 5.632], [1.273, 0.52, 8.642], [5.052, 3.951, 6.786], [8.095, 9.594, 6.133], [8.754, 8.41, 8.698], [5.874, 4.126, 11.118], [3.79, 7.788, 11.13], [3.144, 2.624, 9.889], [2.573, 0.771, 6.102], [4.541, 2.48, 7.237], [5.128, 10.182, 6.266], [3.855, 0.828, 13.645], [0.892, 9.974, 15.511], [8.676, 9.276, 11.769], [7.706, 8.151, 12.505], [6.826, 5.074, 10.183], [5.058, 7.936, 12.134], [2.822, 1.509, 12.595], [2.707, 4.141, 10.111], [3.355, 6.264, 11.121], [2.347, 10.496, 7.538], [7.308, 2.846, 12.846], [4.578, 6.407, 8.017], [9.456, 3.672, 10.264], [0.308, 3.978, 11.111], [6.563, 6.622, 10.595], [8.813, 2.253, 10.707], [7.896, 7.128, 8.184], [5.435, 1.147, 6.948], [3.135, 2.264, 6.44], [9.962, 4.317, 7.229], [8.301, 0.283, 12.287], [4.354, 2.448, 8.843], [2.32, 7.533, 7.927], [6.473, 6.124, 6.258], [8.878, 5.3, 6.505], [1.109, 0.936, 5.421], [4.07, 8.45, 9.685], [0.96, 6.769, 8.402], [9.624, 3.639, 8.675], [4.681, 8.892, 7.152], [5.628, 5.337, 7.409], [1.825, 1.853, 9.347], [3.78, 10.468, 5.342], [10.314, 9.092, 11.988], [9.243, 8.733, 17.98], [1.091, 9.895, 9.8], [5.326, 5.183, 21.461], [6.581, 1.681, 23.043], [7.779, 3.114, 17.528], [5.503, 1.723, 19.358], [8.049, 5.186, 21.648], [5.326, 1.682, 21.46], [5.289, -0.067, 23.417], [5.74, 7.777, 16.252], [5.287, 6.938, 23.417], [9.263, 1.63, 17.799], [4.195, 2.0, 17.849], [1.058, 1.047, 15.27], [0.034, 3.434, 23.409], [9.165, 6.934, 21.936], [9.923, 9.402, 15.257], [6.756, 6.983, 19.56], [9.397, 3.328, 19.823], [4.73, 2.36, 15.441], [8.092, -0.088, 18.325], [6.583, 8.68, 23.043], [1.453, -0.149, 19.447], [2.801, 1.684, 21.657], [5.329, 8.679, 21.459], [9.163, 3.434, 21.935], [0.035, -0.067, 23.41], [8.76, 4.899, 17.936], [8.051, 8.683, 21.649], [6.21, 6.095, 17.34], [9.52, 6.827, 19.692], [3.913, 6.936, 21.947], [3.757, 5.36, 18.028], [7.73, 6.932, 23.466], [2.475, 3.434, 23.469], [4.179, 7.01, 19.871], [5.287, 3.436, 23.418], [4.698, 8.46, 14.754], [7.728, 3.434, 23.461], [1.326, 8.683, 23.042], [1.409, 3.478, 19.697], [0.033, 6.934, 23.41], [4.184, -0.051, 19.581], [1.482, 9.557, 16.98], [5.481, 5.328, 19.255], [4.177, 3.491, 19.834], [0.246, 1.689, 19.329], [0.077, 5.178, 21.453], [2.022, 6.406, 15.36], [1.327, 5.182, 23.041], [6.582, 5.184, 23.042], [1.525, 7.188, 18.902], [6.576, 3.576, 19.064], [9.447, -0.004, 19.838], [9.164, -0.065, 21.937], [2.798, 8.686, 21.657], [2.474, -0.066, 23.472], [2.799, 5.185, 21.655], [0.074, 1.682, 21.455], [7.73, -0.068, 23.464], [3.915, -0.065, 21.948], [6.733, -0.143, 19.811], [0.291, 8.692, 19.297], [2.914, 0.204, 17.901], [5.548, 8.689, 19.394], [3.915, 3.436, 21.946], [6.418, 3.162, 16.092], [2.773, 3.536, 18.197], [1.554, 5.358, 12.535], [0.076, 8.679, 21.455], [8.047, 1.683, 21.648], [1.328, 1.683, 23.041], [2.473, 6.934, 23.47], [-0.044, 4.968, 19.274], [3.152, 6.981, 18.402], [9.341, 7.759, 15.224], [2.404, 8.524, 11.77], [0.671, 5.465, 16.012], [7.655, 7.609, 15.695], [6.492, 5.683, 13.05], [0.527, 3.778, 12.937], [6.665, 8.942, 17.642], [3.009, 3.218, 15.936], [4.159, 8.293, 17.71], [8.202, 6.87, 17.854], [1.994, 9.221, 14.457], [4.015, 0.347, 16.074], [1.595, 7.173, 13.679], [1.065, 4.678, 17.536], [3.682, 9.853, 14.667], [1.661, 1.785, 17.843], [6.749, 1.335, 17.808], [5.005, 3.469, 13.74], [9.911, 6.623, 16.467], [1.538, 2.68, 15.098]]}, "run_times": ["melt and quench of 2 cells with the learned potential PET-MAD, 64 runs (165 atoms): 2,112 to 6,407 s each on 4 vCPUs (AMD EPYC, Intel Xeon).", "r²SCAN relaxation, 128 runs (165 atoms): 99 to 1,020 s each on 16 vCPUs (AMD EPYC, Intel Xeon).", "HSE06 single point, 3 runs (165 atoms): 383 to 416 s each on 16 vCPUs (AMD EPYC)."]}